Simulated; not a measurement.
{"formula": "Ba2In", "space_group": "Pnma", "property": "dilute substitutional solute", "of": {"solute": "Sn"}, "method": {"name": "r²SCAN supercell, relaxed in a fixed cell and corrected for its strain", "program": "dft", "known_error": "In pure non-magnetic metals, plain r²SCAN missed 22 measured heats of solution by 0.13 eV on average and up to 0.5, 32 changes of volume by 0.6 Å³ and up to 3.8, with transition metals' the worst, and 18 bindings with a vacancy by 0.07 eV and up to 0.2, and all three heats at saturation were 0.3 to 0.7 eV too high; no compound was checked; no magnet was checked in this functional."}, "notes": ["One atom of Sn took the place of one of In or Ba in a ferromagnetic supercell of 48 atoms that repeats every 13.7 Å, and the atoms were relaxed in the fixed cell. Each of three unlike sites was calculated.", "An element's sites are numbered in the order in which the structure lists them."], "caution": "The crystal's structure or ground state is in some doubt; see the notes after the results.", "values": {"replaces": "In", "heat_of_solution_from_its_element_eV": -1.95, "chemical_potential_of_the_replaced_atom_for_that_heat_from_its_element_eV": -1.0, "heat_of_solution_at_saturation_eV": 0.04, "change_of_volume_Å3_per_solute_atom": 1.4}, "structure": {"cell": {"a": 8.243, "b": 5.926, "c": 10.975}, "sites": [["Ba", "4c", 0.0198, 0.25, 0.1899], ["Ba", "4c", 0.1729, 0.25, 0.5752], ["In", "4c", 0.2361, 0.25, 0.8955]], "relaxed_in": "r²SCAN", "starting_structure": "a calculated one from the Materials Project"}, "ground_state": {"method": "r²SCAN", "program": "dft", "energy_above_hull_meV_per_atom": 10, "magnetic_order": "ferromagnetic", "kind_of_order_is_decided_in_this_method": false}, "notes_on_the_results": {"notes": ["Its heat of solution on In is −1.95 eV, counted from grey Sn (space group Fd-3m), so dissolving it gives off heat. That is for the growth of the host that favours the solute most, with a chemical potential, counted from the element at 0 K, of −1.00 eV for In, in equilibrium with solid BaIn from the Materials Project and solid Ba₂₈In₁₁ (structure by analogy). The heat would be −0.44 eV on Ba1 and −0.40 eV on Ba2, in the growth that favours each. At saturation the heat on In is 0.04 eV, with chemical potentials, counted from the elements at 0 K, of −1.99 eV for Sn and −1.00 eV for In, in equilibrium with solid BaIn from the Materials Project, solid Ba₂₈In₁₁ (structure by analogy) and solid Ba₂Sn from the Materials Project. That heat depends on how stable solid Ba₂₈In₁₁ really is, for which only a predicted structure was used. The higher the heat at saturation, the less dissolves. r²SCAN puts grey tin about 0.1 eV too low beside the metal, which raises a heat that is counted from it.", "With the Sn on In, relaxing moves the nearest atoms: 9 Ba by between 0.09 Å inwards and 0.06 Å outwards. The Sn ends 0.05 Å off the site, and as nearest neighbours has 9 Ba at 3.55 to 4.12 Å. By the cell's stress and the host's bulk modulus, each atom of Sn would swell the crystal by 1.4 Å³, or 3% of a mean atom's volume. The Sn has next to no moment. It changes the crystal's net moment by −1.45 μB. The supercell loses most of its net moment, so a lone defect's effect on the moment may be very different.", "On Ba1 the Sn would change the volume by −22.3 Å³, ends 0.82 Å off the site, and has 3 In at 3.12 to 3.46 Å and 1 Ba at 3.65 Å.", "With the Sn on Ba2, a check fails. One In lies 8.3 Å away, about as far as the supercell reaches, yet its bond to one Ba, which is 6.9 Å from the defect, goes from 4.24 to 4.62 Å. So the distortion may be that of the defect and its copies together, and a lone one's may differ. That bears only on a much dearer site's figure.", "No site between the atoms was calculated. Each cell was relaxed again after the Sn had been pushed 0.3 Å off its place, so that no symmetry could hold it. That gained no more than 0.02 eV. A lower form may still have been missed. Zero-point motion and the entropy of vibrations are left out.", "The remaining notes are on the crystal's structure and ground state.", "Learned potentials relaxed some other structures of this formula and put them higher, and DFT didn't calculate them, so one may still be lower.", "The magnetic order is undecided, since the lowest states are too close to rank with confidence. DFT often gives a metal weak moments that the real one lacks, so this one's may not be real."]}, "run_times": {"this_property": ["Choice of a supercell: 2 s on 16 vCPUs (Intel Xeon).", "r²SCAN single point, 12 runs: from 66 s (12 atoms, 288 k-points, spin-polarised) to 64 min (48 atoms, 72 k-points, spin-polarised) on 16 vCPUs, summing to 2.1 h.", "r²SCAN relaxation in a fixed cell, 12 runs (48 atoms, 2×2×2 k-mesh, spin-polarised): from 2.9 min (5 steps) to 13 min (9 steps) on 16 vCPUs, summing to 82 min.", "Together these used 56 vCPU-hours.", "Its runs, timed or not, include those on the perfect crystal, but not any shared ones behind its elements' energies and its competing phases."]}}